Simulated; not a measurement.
{"formula": "Ti6Mo2Zn", "space_group": "C2/m", "property": "a calculation that gave no result", "of": {"calculation": "magnetocrystalline anisotropy", "settings": {"functional": "r2SCAN", "self-consistent": false}}, "method": {"name": "magnetocrystalline anisotropy, for the crystal as relaxed in r²SCAN", "program": "dft"}, "notes": ["The remaining notes are on the crystal's structure and ground state.", "r²SCAN can give a metal moments that are too large, or that the real one lacks, and can choose the wrong order."], "structure": {"cell": {"a": 9.77, "b": 4.431, "c": 8.342, "beta": 125.5}, "sites": [["Ti", "4i", 0.0149, 0, 0.34], ["Ti", "4i", 0.3262, 0, 0.1148], ["Ti", "4i", 0.3236, 0, 0.7611], ["Mo", "4i", 0.3451, 0, 0.4505], ["Zn", "2a", 0, 0, 0]], "relaxed_in": "r²SCAN", "starting_structure": "a calculated one from the Alexandria database"}, "ground_state": {"method": "r²SCAN", "program": "dft", "energy_above_hull_meV_per_atom": 27, "magnetic_order": "ferromagnetic"}, "notes_on_the_results": {"notes": ["The anisotropy is not settled, since the spins' response to spin–orbit coupling could not be solved."]}, "run_times": {"this_calculation": ["r²SCAN single point with force-theorem magnetic anisotropy, stopped by an error (9 atoms, 288 k-points, spin-polarised): 50 s on 16 vCPUs (AMD EPYC)."]}}